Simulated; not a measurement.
{"formula": "CaSc2Ni9", "space_group": "R-3m", "property": "electric field gradients and quadrupole couplings", "method": {"name": "r²SCAN", "program": "our DFT code", "known_error": "In our tests on 74 crystals, none a known magnet or with a U, 83 quadrupole couplings lay typically 10% from the measured ones, but small ones can be far off, and in four salts with nearly degenerate d orbitals Fe's Mössbauer splittings were mostly 1.6 to 3 times too large."}, "notes": ["The gradients are for atoms at rest. Vzz is the tensor's principal value of largest size. A coupling is the size of eQVzz/h, for the isotope's tabulated quadrupole moment Q (Stone, IAEA, INDC(NDS)-0833, 2021). A site's number counts its element's sites in the structure's order.", "The gradients are those of the magnetic state, whose order, uneven filling of the orbitals or slight distortion can give a site a gradient or an asymmetry that the structure's symmetry forbids. Where it makes a site's atoms differ, the largest is given. An NQR line leaves out the hyperfine field of that order, which would split it."], "caution": "Some of these results are doubtful; see the notes after them.", "structure": {"cell": {"a": 4.847, "c": 23.497}, "sites": [["Ca", "3a", 0, 0, 0], ["Sc", "6c", 0, 0, 0.1403], ["Ni", "3b", 0, 0, 0.5], ["Ni", "6c", 0, 0, 0.3332], ["Ni", "18h", 0.165, 0.835, 0.249]], "relaxed_in": "r²SCAN", "starting_structure": "a calculated one from the Open Quantum Materials Database"}, "values": {"sites": {"Ca": {"Vzz_1e21_V_per_m2": 2.36, "asymmetry": 0.0, "isotope": "43Ca", "quadrupole_coupling_size_MHz": 2.32, "highest_NQR_line_MHz": 0.498}, "Sc": {"Vzz_1e21_V_per_m2": 0.85, "asymmetry": 0.0, "Vzz_axis": "along c", "isotope": "45Sc", "quadrupole_coupling_size_MHz": 4.53, "highest_NQR_line_MHz": 0.97}, "Ni1": {"Vzz_1e21_V_per_m2": -2.27, "asymmetry": 0.0, "isotope": "61Ni", "quadrupole_coupling_size_MHz": 8.89, "highest_NQR_line_MHz": 4.45}, "Ni2": {"Vzz_1e21_V_per_m2": 0.41, "asymmetry": 0.0, "isotope": "61Ni", "quadrupole_coupling_size_MHz": 1.6, "highest_NQR_line_MHz": 0.802}, "Ni3": {"Vzz_1e21_V_per_m2": -2.58, "asymmetry": 0.45, "isotope": "61Ni", "quadrupole_coupling_size_MHz": 10.1, "highest_NQR_line_MHz": 5.22}}}, "ground_state": {"method": "r²SCAN", "program": "our DFT code", "energy_above_hull_meV_per_atom": 0, "magnetic_order": "ferromagnetic"}, "notes_on_the_results": {"notes": ["The gradient at Ni1, Ni2 and Ni3 is less sure than the known error says. In our repeats of gradients over 0.3 × 10²¹ V/m² that passed our other checks, our DFT code's and VASP's sizes differed by over a quarter at 17 of 48 sites of Ni and 12 of 44 of Ir, against 4% of all others.", "At Ca, Ni1, Ni2 and Ni3, a coarser mesh of k-points may change the gradient by up to a quarter, or by 0.04 × 10²¹ V/m² where it is small.", "The remaining notes are on the crystal's structure and ground state.", "DFT often gives a metal weak moments that the real one lacks, so this one's may not be real."]}, "run_times": {"this_property": ["Our DFT code, r²SCAN single point with electric field gradients, 2 runs (12 atoms, spin-polarised): 22 s (500 k-points) and 52 s (1,323 k-points) on 16 vCPUs (AMD EPYC)."]}}